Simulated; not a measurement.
{"formula": "Rb2NaHoF6", "space_group": "Fm-3m", "property": "electric field gradients and quadrupole couplings", "method": {"name": "r²SCAN", "program": "our DFT code", "known_error": "In our tests on 74 crystals, 83 quadrupole couplings of various elements lay typically 10% from the measured ones, and within 25% four times in five, though small ones can be far off."}, "notes": ["The gradients are for atoms at rest. Vzz is the tensor's principal value of largest size.", "The remaining notes are on the crystal's structure and ground state.", "Ho is calculated as trivalent, with its 4f electrons held in the core, so their moment and levels are left out. Its PAW file is pslibrary's, regenerated with an added f projector that was set by agreement with VASP.", "The gap in r²SCAN is usually too narrow, but the 4f levels that are left out, above all Pr's and Tb's, can really lie inside a wide gap, and make the real one narrower still."], "structure": {"cell": {"a": 8.804}, "sites": [["Rb", "8c", 0.25, 0.25, 0.25], ["Na", "4a", 0, 0, 0], ["Ho", "4b", 0.5, 0.5, 0.5], ["F", "24e", 0.2562, 0, 0]], "relaxed_in": "r²SCAN", "starting_structure": "a calculated one from the Materials Project"}, "values": {"sites": {"Rb": {"Vzz_1e21_V_per_m2": 0.0}, "Na": {"Vzz_1e21_V_per_m2": 0.0}, "Ho": {"Vzz_1e21_V_per_m2": 0.0}, "F": {"Vzz_1e21_V_per_m2": 0.146, "asymmetry": 0.0, "Vzz_axis": "along ⟨100⟩ (along its bonds to Ho and Na)"}}}, "ground_state": {"method": "r²SCAN", "program": "our DFT code", "energy_above_hull_meV_per_atom": 0, "magnetic_order_without_4f_moments": "none"}, "notes_on_the_results": {"notes": ["Among the atoms of F, Vzz lies along 3 different directions.", "By Löwdin's projections, F's p orbital along the axis of Vzz holds 1.89 electrons, and the two across it 1.91 each on average. These counts move charge from anions to cations, so they compare only between sites with like neighbours, and to about 0.03 electron. In our tests an imbalance of under 0.2 electron followed the gradient poorly."]}, "run_times": {"this_property": ["Our DFT code, r²SCAN single point with electric field gradients (10 atoms, 6×6×6 k-mesh): 6 s on 4 vCPUs (AMD EPYC).", "Our DFT code, r²SCAN single point (10 atoms, 6×6×6 k-mesh): 8 s on 4 vCPUs (AMD EPYC).", "Together these used 56 vCPU-seconds."]}}